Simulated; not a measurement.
{"material": "bilayer GeAsSe", "family": "bilayers of layered halides, oxides and other crystals", "design": {"layer": "GeAsSe"}, "joint": "bilayer GeAsSe", "method": "Two layers in vacuum, at 0 K, with their atoms and lattice relaxed in r²SCAN+rVV10 (PAW, 500 eV, and 700 eV for the lattice). They are also pressed up to 1.2 Å closer and relaxed again, and the lower minimum is kept. Stiffnesses are those between the layers' centres of mass, with each plane of atoms free to move as a whole, and that for shear is the mean of two directions. The parted layers keep the joint's lattice. Where a crystal has two unlike gaps that alternate, only one is calculated. Band gaps are found on a k-mesh, where any spin–orbit shift is r²SCAN's, and any shift to HSE06 is interpolated from a mesh that may be coarser. Energies and forces have no spin–orbit coupling or dipole correction. No other stacking, magnetic order or charge-density wave is sought.", "check_against_measurements": {"summary": "The gap was compared with those of 43 bulk crystals (Crystallography Open Database), 36 of them with halogens outermost. On the 40 that gave a value it was 0.02 Å too wide on average, and 0.11 Å off in a change between two of them, against 1.0 Å for predicting none. Only three had gaps under 2 Å, which came out about 0.16 Å too narrow, and without them the error is 0.09 Å against 0.46. All but one had at most 8 atoms in a layer's cell, as only half of the list does. The comparison leaves out hydroxides, which are unchecked, and five layers with pnictogens outermost that had been compared earlier, one of which was 1.1 Å wider than its bulk crystal. The stiffnesses were compared with 13 crystals' each, nearly all from a bulk crystal's elastic constants or vibrations, which needn't be a bilayer's. A change in the shear stiffness was off by a factor of 2.3, against 2.7 for predicting none, and one in the normal stiffness by a factor of 2.6, which is no better than predicting none. Without that same pnictogen the factors are 1.5 and 1.9. The work of separation is unchecked.", "properties": {"gap between the layers": {"bar": "met", "least_change_taken_as_resolved": "0.35 Å"}}, "failed": {"normal stiffness": "an error in a change of 0.96 in the logarithm, against a bar of 0.25 and 0.88 for predicting no change"}}, "start": "The layers began as they lie in a measured crystal, of space group 52 (the Crystallography Open Database's entry 1524563; Hulliger and Siegrist, Materials Research Bulletin 16, 1245, 1981). Their gap began at 2.55 Å. Once relaxed, they were pressed 1.2 Å closer and relaxed again, which led to the same energy, within 0.002 J/m².", "spins": "The calculation has no spin polarisation.", "k_mesh": [11, 6], "values": {"normal_stiffness_GPa_per_nm": 44.5, "breathing_mode_per_cm": 29.3, "breathing_mode_share_of_rigid_motion": 1.0, "shear_stiffness_GPa_per_nm": 21.8, "shear_modes_per_cm": [14.3, 25.3], "gap_between_outermost_nuclei_angstrom": 2.64, "nearest_atoms": "Se–Se", "nearest_distance_angstrom": 3.66, "work_of_separation_J_per_m2": 0.275, "rigid_pull_angstrom_and_J_per_m2": [[-0.3595, 0.0392], [-0.1795, 0.0085], [0.0005, 0.0], [0.1805, 0.0064], [0.3605, 0.022], [0.5405, 0.0426], [0.7205, 0.0654], [0.9005, 0.0884], [1.0805, 0.1103]], "one_layer_as_it_lies_in_the_joint": {"method": "HSE06 plus r²SCAN's spin–orbit shift", "band_gap_eV": 2.75}, "bilayer": {"method": "HSE06 plus r²SCAN's spin–orbit shift", "band_gap_eV": 2.58}}, "structure_before_relaxing": {"lattice_angstrom": [[5.062, 0.0, 0.0], [0.0, 10.117, 0.0], [0.0, 0.0, 25.92]], "symbols": ["Ge", "Se", "As", "Se", "As", "Ge", "Ge", "Se", "As", "As", "Se", "Ge", "Ge", "Se", "Se", "As", "As", "Ge", "Ge", "As", "Se", "Se", "As", "Ge"], "positions_angstrom": [[3.796, 0.0, 9.875], [4.702, 1.583, 8.392], [2.136, 0.862, 11.462], [2.891, 8.534, 8.392], [0.395, 9.255, 11.462], [1.077, 2.529, 10.038], [1.454, 7.588, 10.038], [4.702, 3.475, 11.685], [2.136, 4.197, 8.615], [0.395, 5.92, 8.615], [2.891, 6.642, 11.685], [3.796, 5.058, 10.202], [1.266, 0.0, 16.045], [2.171, 1.583, 17.528], [0.36, 8.534, 17.528], [2.926, 9.255, 14.458], [4.667, 0.862, 14.458], [3.608, 2.529, 15.882], [3.985, 7.588, 15.882], [4.667, 4.197, 17.305], [2.171, 3.475, 14.235], [0.36, 6.642, 14.235], [2.926, 5.92, 17.305], [1.266, 5.058, 15.718]], "layer": [0, 0, 0, 0, 0, 0, 0, 0, 0, 0, 0, 0, 1, 1, 1, 1, 1, 1, 1, 1, 1, 1, 1, 1]}, "structure": {"lattice_angstrom": [[5.062, -0.0095, 0.0], [-0.0185, 10.1936, 0.0], [0.0, 0.0, 25.92]], "symbols": ["Ge", "Se", "As", "Se", "As", "Ge", "Ge", "Se", "As", "As", "Se", "Ge", "Ge", "Se", "Se", "As", "As", "Ge", "Ge", "As", "Se", "Se", "As", "Ge"], "positions_angstrom": [[3.796, -0.007, 9.755], [4.71, 1.588, 8.284], [2.138, 0.867, 11.368], [2.864, 8.591, 8.284], [0.374, 9.322, 11.368], [1.036, 2.55, 9.963], [1.476, 7.639, 9.963], [4.697, 3.483, 11.64], [2.131, 4.23, 8.561], [0.381, 5.958, 8.561], [2.878, 6.697, 11.64], [3.787, 5.09, 10.176], [1.265, -0.002, 16.164], [2.179, 1.593, 17.635], [0.333, 8.596, 17.635], [2.905, 9.317, 14.551], [4.669, 0.862, 14.551], [3.567, 2.545, 15.956], [4.007, 7.634, 15.956], [4.662, 4.226, 17.359], [2.166, 3.488, 14.28], [0.347, 6.701, 14.28], [2.912, 5.954, 17.359], [1.256, 5.094, 15.743]], "layer": [0, 0, 0, 0, 0, 0, 0, 0, 0, 0, 0, 0, 1, 1, 1, 1, 1, 1, 1, 1, 1, 1, 1, 1]}, "run_times": ["r²SCAN+rVV10 relaxation of the lattice in the DFT code, 2 runs (24 atoms): 810 to 948 s each on 16 vCPUs (AMD EPYC, Intel Xeon).", "r²SCAN+rVV10 relaxation, 3 runs (12 to 24 atoms): 83 to 157 s each on 16 vCPUs (AMD EPYC, Intel Xeon).", "r²SCAN+rVV10 single points, 10 runs (24 atoms): 48 to 943 s each on 16 vCPUs (AMD EPYC, Intel Xeon).", "r²SCAN+rVV10 band edges, 4 runs (12 to 24 atoms): 35 to 114 s each on 16 vCPUs (AMD EPYC, Intel Xeon).", "r²SCAN spin–orbit band edges (12 atoms): 368 s on 16 vCPUs (Intel Xeon).", "HSE06 band edges, 2 runs (12 to 24 atoms): 423 to 2,175 s each on 16 vCPUs (AMD EPYC).", "r²SCAN spin–orbit band edges (24 atoms): 212 s on 60 vCPUs (AMD EPYC)."]}